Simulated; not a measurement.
{"series": "Ag on Zn's site in different crystals", "what_changes": "the host, in order of its band gap", "about": "These values are gathered from the members' own records, and the series may have further members that aren't given here. A pair of members is compared in the methods that have both. The methods disagree on it if two put it in opposite orders, each by more than any stated margin, and it's otherwise too close to tell if one is within that margin. Signs are counted likewise. A percentage is null where the mean size is within the margin. Agreement between methods doesn't show that they're right.", "quantities": [{"quantity": "the donor level, at which it stops being positive, in eV below the conduction-band bottom", "methods_and_checks": ["Each member is one guest atom in a supercell at one k-point, corrected for the cell's size, and usually by a larger cell in r²SCAN, which in narrow gaps has four. With VASP its structures were searched for in PBEsol and relaxed in r²SCAN, with rVV10 where that is named. The hybrids HSE06 and DD-RSH-CAM, in our DFT code, start mainly from those and from each other's, and r²SCAN's levels are set against HSE06's band edges, so the three aren't independent. Spin–orbit coupling is left out. Where an element has several sites, members may be on different ones. A value that isn't settled is left out, and the members' own records have further doubts. On 104 measured levels r²SCAN was 14% of the gap off on average, which passed our mark. It missed on 3d metals on a site and in Ge. On 105 measured levels HSE06 was 13% of the gap off on average, which passed our mark. It missed on 3d metals on a site, on interstitials and in Ge. On 98 measured levels DD-RSH-CAM was 16% of the gap off on average, which passed our mark. It missed on 3d metals on a site, on interstitials, in Ge, on single acceptors, on interstitial hydrogen and on 3d metals. The tests of the method as it's run here weren't blind: the calculation, and our rules for which values count, were refined after results on those cases had been seen, though nothing was fitted to them. In earlier blind tests against measurement, all three passed our mark on hydrogen and missed it on single donors, and r²SCAN passed it on 3d metals and missed it on single acceptors. A level in the gap is never negative, so the tally of signs says nothing here."], "members": [{"member": "ZnO (P6_3mc)", "note": "None is counted, though there may be one, in r²SCAN.", "HSE06": 2.21, "DD-RSH-CAM": 2.7}, {"member": "ZnInGaO4 (R3m)", "r²SCAN": 1.7, "HSE06": 2.04, "DD-RSH-CAM": 2.76}, {"member": "ZnTe (F-43m)", "note": "None was found in r²SCAN+rVV10 and HSE06. It isn't settled in DD-RSH-CAM."}, {"member": "ZnSe (F-43m)", "note": "None is counted, though there may be one, in each method."}, {"member": "MgZn7Se8 (F-43m)", "note": "None is counted, though there may be one, in each method."}, {"member": "MgZn3Se4 (P-43m)", "note": "None is counted, though there may be one, in r²SCAN.", "HSE06": 2.47, "DD-RSH-CAM": 2.93}, {"member": "Zn4SeS3 (P-43m)", "note": "None is counted, though there may be one, in r²SCAN and HSE06.", "DD-RSH-CAM": 3.54}, {"member": "MgZnSe2 (P-4m2)", "note": "None is counted, though there may be one, in r²SCAN+rVV10 and HSE06.", "DD-RSH-CAM": 3.47}, {"member": "MgZnO2 (Pmc2_1)", "r²SCAN": 2.85, "HSE06": 3.22, "DD-RSH-CAM": 3.94}, {"member": "ZnS (F-43m)", "note": "None is counted, though there may be one, in r²SCAN.", "HSE06": 3.29, "DD-RSH-CAM": 3.71}], "agreement": {"margin": 0.05, "all methods": {"on_each_member's_sign": {"agree": 5, "disagree": 0}, "on_each_pair's_order": {"agree": 8, "disagree": 2}}, "HSE06 against DD-RSH-CAM": {"on_each_member's_sign": {"agree": 5, "disagree": 0}, "on_each_pair's_order": {"agree": 8, "disagree": 2}, "mean_difference": -0.562, "mean_absolute_difference_as_percent_of_the_mean_size": 17.5, "mean_absolute_difference_in_changes_between_members_as_percent_of_their_mean_size": 25.1}, "r²SCAN against DD-RSH-CAM": {"on_each_member's_sign": {"agree": 2, "disagree": 0}, "on_each_pair's_order": {"agree": 1, "disagree": 0}, "mean_difference": -1.07, "mean_absolute_difference_as_percent_of_the_mean_size": 32.1, "mean_absolute_difference_in_changes_between_members_as_percent_of_their_mean_size": 2.5}}}, {"quantity": "the acceptor level, at which it turns negative, in eV above the valence-band top", "methods_and_checks": ["Each member is one guest atom in a supercell at one k-point, corrected for the cell's size, and usually by a larger cell in r²SCAN, which in narrow gaps has four. With VASP its structures were searched for in PBEsol and relaxed in r²SCAN, with rVV10 where that is named. The hybrids HSE06 and DD-RSH-CAM, in our DFT code, start mainly from those and from each other's, and r²SCAN's levels are set against HSE06's band edges, so the three aren't independent. Spin–orbit coupling is left out. Where an element has several sites, members may be on different ones. A value that isn't settled is left out, and the members' own records have further doubts. On 104 measured levels r²SCAN was 14% of the gap off on average, which passed our mark. It missed on 3d metals on a site and in Ge. On 105 measured levels HSE06 was 13% of the gap off on average, which passed our mark. It missed on 3d metals on a site, on interstitials and in Ge. On 98 measured levels DD-RSH-CAM was 16% of the gap off on average, which passed our mark. It missed on 3d metals on a site, on interstitials, in Ge, on single acceptors, on interstitial hydrogen and on 3d metals. The tests of the method as it's run here weren't blind: the calculation, and our rules for which values count, were refined after results on those cases had been seen, though nothing was fitted to them. In earlier blind tests against measurement, all three passed our mark on hydrogen and missed it on single donors, and r²SCAN passed it on 3d metals and missed it on single acceptors. A level in the gap is never negative, so the tally of signs says nothing here."], "members": [{"member": "ZnO (P6_3mc)", "note": "It rests on a trapped carrier's orbital in r²SCAN.", "r²SCAN": 1.43, "HSE06": 1.12, "DD-RSH-CAM": 2.01}, {"member": "ZnInGaO4 (R3m)", "r²SCAN": 2.38, "HSE06": 2.15, "DD-RSH-CAM": 3.04}, {"member": "ZnTe (F-43m)", "note": "A spread carrier makes it less sure in HSE06. It isn't settled in DD-RSH-CAM.", "r²SCAN+rVV10": 0.21, "HSE06": 0.27}, {"member": "ZnSe (F-43m)", "note": "It rests on a trapped carrier's orbital in r²SCAN.", "r²SCAN": 0.75, "HSE06": 0.48, "DD-RSH-CAM": 0.69}, {"member": "MgZn7Se8 (F-43m)", "note": "It rests on a trapped carrier's orbital in r²SCAN.", "r²SCAN": 0.81, "HSE06": 0.57, "DD-RSH-CAM": 0.79}, {"member": "MgZn3Se4 (P-43m)", "note": "It rests on a trapped carrier's orbital in r²SCAN.", "r²SCAN": 0.86, "HSE06": 0.54, "DD-RSH-CAM": 0.78}, {"member": "Zn4SeS3 (P-43m)", "note": "It rests on a trapped carrier's orbital in r²SCAN.", "r²SCAN": 0.93, "HSE06": 0.65, "DD-RSH-CAM": 0.95}, {"member": "MgZnSe2 (P-4m2)", "note": "It rests on a trapped carrier's orbital in r²SCAN+rVV10.", "r²SCAN+rVV10": 1.08, "HSE06": 0.7, "DD-RSH-CAM": 0.98}, {"member": "MgZnO2 (Pmc2_1)", "r²SCAN": 1.98, "HSE06": 1.76, "DD-RSH-CAM": 2.88}, {"member": "ZnS (F-43m)", "note": "It rests on a trapped carrier's orbital in r²SCAN.", "r²SCAN": 0.98, "HSE06": 0.67, "DD-RSH-CAM": 0.97}], "agreement": {"margin": 0.05, "all methods": {"on_each_member's_sign": {"agree": 10, "disagree": 0}, "on_each_pair's_order": {"agree": 33, "disagree": 0, "too_close_to_tell": 4}}, "DD-RSH-CAM against HSE06": {"on_each_member's_sign": {"agree": 9, "disagree": 0}, "on_each_pair's_order": {"agree": 32, "disagree": 0, "too_close_to_tell": 4}, "mean_difference": 0.494, "mean_absolute_difference_as_percent_of_the_mean_size": 51.5, "mean_absolute_difference_in_changes_between_members_as_percent_of_their_mean_size": 60.7}, "r²SCAN against HSE06": {"on_each_member's_sign": {"agree": 8, "disagree": 0}, "on_each_pair's_order": {"agree": 26, "disagree": 0, "too_close_to_tell": 2}, "mean_difference": 0.272, "mean_absolute_difference_as_percent_of_the_mean_size": 27.5, "mean_absolute_difference_in_changes_between_members_as_percent_of_their_mean_size": 6.8}, "r²SCAN+rVV10 against HSE06": {"on_each_member's_sign": {"agree": 2, "disagree": 0}, "on_each_pair's_order": {"agree": 1, "disagree": 0}, "mean_difference": 0.16, "mean_absolute_difference_as_percent_of_the_mean_size": 45.4, "mean_absolute_difference_in_changes_between_members_as_percent_of_their_mean_size": 102.3}}}, {"quantity": "formation energy from the elements at 0 K, with the Fermi level in mid-gap, in eV", "methods_and_checks": ["The guest comes from its element at 0 K, and any atom that it replaces returns to its own, so no compound limits their chemical potentials. The Fermi level is in the middle of HSE06's gap, and each method has its own lowest charge there. The elements have r²SCAN's structures and magnetic orders in each method, but for weak moments and moves worth under 0.05 eV, and any change that r²SCAN found in a larger supercell is added in each. Unless it's noted otherwise, the r²SCAN and rev-vdW-DF2 values are VASP's, shifted by our DFT code's difference from it on single points in r²SCAN. The HSE06 value comes from the same code and supercells as its levels, with no dispersion forces. The rev-vdW-DF2 value comes from single points in VASP on r²SCAN's structures and spins, at each charge within 0.5 eV of the lowest in r²SCAN. HSE06's and rev-vdW-DF2's formation energies haven't been checked against measurements."], "members": [{"member": "ZnO (P6_3mc)", "note": "The charge in mid-gap is 0 in r²SCAN, −1 in HSE06.", "r²SCAN": 4.28, "HSE06": 4.59}, {"member": "ZnInGaO4 (R3m)", "note": "The charge in mid-gap is 0 in r²SCAN, 0 in HSE06, +1 in rev-vdW-DF2.", "r²SCAN": 4.03, "HSE06": 4.31, "rev-vdW-DF2": 3.92}, {"member": "ZnTe (F-43m)", "r²SCAN+rVV10": 0.89, "HSE06": 0.87, "rev-vdW-DF2": 0.85}, {"member": "ZnSe (F-43m)", "r²SCAN": 1.8, "HSE06": 1.81, "rev-vdW-DF2": 1.76}, {"member": "MgZn7Se8 (F-43m)", "r²SCAN": 1.78, "HSE06": 1.81, "rev-vdW-DF2": 1.78}, {"member": "MgZn3Se4 (P-43m)", "r²SCAN": 1.8, "HSE06": 1.81, "rev-vdW-DF2": 1.77}, {"member": "MgZnSe2 (P-4m2)", "r²SCAN+rVV10": 1.82, "HSE06": 1.82, "rev-vdW-DF2": 1.8}, {"member": "MgZnO2 (Pmc2_1)", "note": "The charge in mid-gap is 0 in r²SCAN, −1 in HSE06, 0 in rev-vdW-DF2.", "r²SCAN": 4.33, "HSE06": 4.46, "rev-vdW-DF2": 4.2}, {"member": "ZnS (F-43m)", "r²SCAN": 2.0, "HSE06": 2.03, "rev-vdW-DF2": 1.91}], "agreement": {"margin": 0.1, "all methods": {"on_each_member's_sign": {"agree": 9, "disagree": 0}, "on_each_pair's_order": {"agree": 27, "disagree": 0, "too_close_to_tell": 7}}, "rev-vdW-DF2 against HSE06": {"on_each_member's_sign": {"agree": 8, "disagree": 0}, "on_each_pair's_order": {"agree": 22, "disagree": 0, "too_close_to_tell": 6}, "mean_difference": -0.116, "mean_absolute_difference_as_percent_of_the_mean_size": 4.9, "mean_absolute_difference_in_changes_between_members_as_percent_of_their_mean_size": 10.6}, "r²SCAN against HSE06": {"on_each_member's_sign": {"agree": 7, "disagree": 0}, "on_each_pair's_order": {"agree": 17, "disagree": 0, "too_close_to_tell": 4}, "mean_difference": -0.114, "mean_absolute_difference_as_percent_of_the_mean_size": 3.8, "mean_absolute_difference_in_changes_between_members_as_percent_of_their_mean_size": 9.5}, "r²SCAN+rVV10 against HSE06": {"on_each_member's_sign": {"agree": 2, "disagree": 0}, "on_each_pair's_order": {"agree": 1, "disagree": 0}, "mean_difference": 0.01, "mean_absolute_difference_as_percent_of_the_mean_size": 0.7, "mean_absolute_difference_in_changes_between_members_as_percent_of_their_mean_size": 2.1}}}]}